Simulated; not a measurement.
{"formula": "Ca8Cr3N8", "space_group": "C2/m", "property": "orbital make-up of the electronic states", "method": {"name": "r²SCAN, with Löwdin's projections of the states", "program": "our DFT code", "known_error": "In our tests on 61 crystals, our DFT code and VASP agreed within 0.05 eV on a centre and 1 point on a share nine times in ten, but another choice of orbitals often changes a share by 10 to 60% of itself, and typically moves a centre by 0.1 eV, or by 0.3 for an early metal's d and 0.7 for a metal's p."}, "notes": ["Our DFT code projects the states on free atoms' orbitals, made orthogonal by Löwdin's method, and our own script averages over energy, so counts and shares are approximate.", "A shell's centre is the mean energy of the middle 80% of its filled states, over all its element's atoms, and its marks are the means around their 10% and 90% points. Its count includes its share of the bonds, so a formally empty shell has one too.", "What a shell has below the lowest energy that is counted, as in the 2s bands of N, O and F, is left out, so its count can be short.", "Energies are from the Fermi level, and states are counted down to −12 eV. A shell may have gaps between its marks, so its centre is a mean and needn't be a level. Weight in a distant band can pull a mark far out, and the centre too.", "Densities of states are of both spins, and are converged to about 5%, except beside narrow peaks and in dips. Those at the Fermi level are averaged over about 0.1 eV, so beside a steep edge they take in its tail.", "The rest of the states lies in shells that aren't named, such as most elements' outer s, or in no orbital, as between the atoms. Most metals' empty p shells aren't projected on, so their neighbours' counts and shares take in part of that weight.", "The empty d shell of Ca is projected on for the shares, and not for the counts.", "The d shell of Ca is wide enough to take in part of the neighbours' states, so its weight at the Fermi level can be too high.", "The remaining notes are on the crystal's structure and ground state.", "r²SCAN can give a metal moments that are too large, or that the real one lacks, and can choose the wrong order.", "r²SCAN puts the magnetic metals Cr, Fe and Co too low in energy beside many of their compounds, so this crystal's energy above the hull may be too high."], "caution": "The crystal's structure or ground state is in some doubt; see the notes after the results.", "structure": {"cell": {"a": 17.868, "b": 4.975, "c": 7.206, "beta": 106.92}, "sites": [["Ca", "4i", 0.0957, 0, 0.4576], ["Ca", "4i", 0.1672, 0, 0.9672], ["Ca", "4i", 0.3055, 0, 0.7011], ["Ca", "4i", 0.4706, 0, 0.2395], ["Cr", "2a", 0, 0, 0], ["Cr", "4i", 0.3114, 0, 0.2956], ["N", "4i", 0.0278, 0, 0.7824], ["N", "4i", 0.2198, 0, 0.3286], ["N", "4i", 0.3206, 0, 0.0666], ["N", "4i", 0.3962, 0, 0.4937]], "relaxed_in": "r²SCAN", "starting_structure": "a calculated one from the Alexandria database"}, "values": {"filled_shells": {"Cr 3d": {"electrons_per_atom": 4.7, "centre_eV": -3.4, "lower_mark_eV": -5.4, "upper_mark_eV": -1.1}, "N 2p": {"electrons_per_atom": 4.4, "centre_eV": -4.03, "lower_mark_eV": -5.3, "upper_mark_eV": -2.9}}, "states_at_the_fermi_level_per_eV_per_atom": 0.28, "mean_states_per_eV_per_atom_in_ranges_from_the_fermi_level": {"−1.5 to 0 eV": 0.12, "−0.3 to 0 eV": 0.17, "0 to 0.3 eV": 0.39, "0 to 1.5 eV": 0.6}, "shares_at_the_fermi_level_percent": {"Cr 3d": 46, "Ca 3d": 27, "N 2p": 18, "the rest": 9}, "states_at_the_fermi_level_per_eV_per_atom_of_its_element": {"Ca 3d": 0.18, "Cr 3d": 0.81, "N 2p": 0.12}}, "ground_state": {"method": "r²SCAN", "program": "our DFT code", "energy_above_hull_meV_per_atom": 57, "magnetic_order": "ferrimagnetic"}, "notes_on_the_results": {"notes": ["Within 1.5 eV of the Fermi level the density of states, per eV and atom and averaged over about 0.1 eV, is highest (0.89) at +0.70 eV. Unaveraged, it is under 0.002, as in a gap or a very light band, from about −1.12 to −0.77 eV.", "The remaining notes are on the crystal's structure and ground state.", "Without a U, r²SCAN may turn an insulating nitride with moments into a metal: in our tests HSE06 opened a gap of over 0.3 eV in 12 of 40 such metals."]}, "run_times": {"this_property": ["Our DFT code, r²SCAN single point with density of states, 2 runs (19 atoms, 320 k-points, 1,960-point k-mesh for the density of states, spin-polarised): 16 min each on 16 vCPUs (AMD EPYC).", "Of these, the runs added for the analysis of the shells (methods run: r²SCAN) used 4.2 vCPU-hours.", "Of these, the runs added for the analysis of the Fermi level (methods run: r²SCAN) used 4.2 vCPU-hours.", "A calculation may also rest on runs that weren't added for it."]}}